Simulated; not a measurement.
{"formula": "InGaAs2", "space_group": "I-42d", "property": "relaxed structure and formation energy", "method": {"name": "r²SCAN+rVV10", "program": "our DFT code", "known_error": "On compounds with a large volume per atom in our tests, it missed measured formation enthalpies by 0.06 eV per atom and volumes by 1.7% on average. Its competing phases and elements may have used one too. Put on one zero, their energies agreed within 0.13 meV per atom in nine of ten, but about one magnetic run in fifty ended in another state."}, "notes": ["A learned potential took the relaxation's first steps, and DFT finished it. No distortion of lower symmetry was looked for, except any that an order of spins or orbitals brings, so the crystal may be unstable against one.", "The hull is built from a list of measured and predicted phases of these elements, in the same method. Most of those were relaxed by a learned potential and then loosely by DFT, which in a few left the potential's cell as it was.", "The formation energy is relative to fcc In, α-Ga and grey As."], "caution": "Some of these results are doubtful; see the notes after them.", "structure": {"cell": {"a": 5.875, "c": 11.654}, "sites": [["In", "4a", 0, 0, 0], ["Ga", "4b", 0, 0, 0.5], ["As", "8d", 0.2757, 0.25, 0.125]], "relaxed_in": "r²SCAN+rVV10", "before_relaxation": {"source": "a calculated one from the Alexandria database", "space_group": "I-42d", "cell": {"a": 5.976, "c": 11.866}, "sites": [["In", "4a", 0, 0, 0], ["Ga", "4b", 0, 0, 0.5], ["As", "8d", 0.2749, 0.25, 0.125]]}}, "values": {"formation_energy_eV_per_atom": -0.392, "energy_above_hull_meV_per_atom": 8, "cohesive_energy_eV_per_atom": 3.34, "band_gap_eV": 0.51, "gap_is_direct": true, "least_direct_gap_eV": 0.51, "density_g_per_cm3": 5.52, "volume_Å3_per_atom": 25.14, "magnetic_order": "none", "dimensions_of_bonding": 3, "is_polar": false, "nearest_neighbours_Å": {"Ga–As": 2.45, "In–As": 2.63}, "neighbours": {"In": "4 As at 2.63 Å [InAs₄ tetrahedron]", "Ga": "4 As at 2.45 Å [GaAs₄ tetrahedron]", "As": "2 Ga at 2.45 Å and 2 In at 2.63 Å"}, "lowest_mixture_of_other_formulas": [{"formula": "GaAs", "space_group": "F-43m", "share_of_atoms": 0.5, "formation_energy_eV_per_atom": -0.441, "structure_is_from": "the Materials Project"}, {"formula": "InAs", "space_group": "F-43m", "share_of_atoms": 0.5, "formation_energy_eV_per_atom": -0.36, "structure_is_from": "the Materials Project"}], "energy_above_that_mixture_meV_per_atom": 8}, "measured": ["Measured on Ga0.5In0.5As (alloy): band gap 0.8 eV (polycrystal, 100 K, direct, n = 5e16 to 2.5e18 cm-3, photoconductivity).", "Measured on Ga0.5In0.5As (alloy, F-43m): band gap 0.72 eV (polycrystal, 300 K, direct, n = 5e16 to 2.5e18 cm-3, photoconductivity).", "Measured on Ga0.5In0.5As (alloy, F-43m): band gap 0.75 eV.", "Measured on Ga0.5In0.5As (alloy, F-43m): band gap 0.81 eV."], "notes_on_the_results": {"notes": ["With a gap as narrow as this crystal's, r²SCAN+rVV10 can put the wrong valley lowest, as it does in Ge.", "Through its 4 As, In shares corners with 4 In (In–As–In 104°) and 8 Ga. Through its 4 As, Ga shares corners with 8 In and 4 Ga (Ga–As–Ga 115°).", "Only estimates put some other structures of this formula higher, so one may still be lower. They rest partly on a stored DFT result in VASP's r²SCAN+rVV10, shifted by a fit to the scale of our DFT code's r²SCAN+rVV10, and partly on a structure that a learned potential relaxed, and DFT didn't. The nearest are in space groups P-4m2 and R3m, and are estimated to lie about 15 and 20 meV per atom higher.", "The relaxed crystal is itself among the listed phases, one from Alexandria.", "No moments survive from a start with parallel spins.", "The band gap is direct, at Γ.", "At its size, the gap in r²SCAN+rVV10 is typically 20 to 40% too narrow, by our tests, and can be under half the real one."]}, "run_times": {"relaxation_and_ground_state": ["The learned potential PET-MAD, first guess at the structure, which DFT may not use (8 atoms): 13 s on 4 vCPUs (AMD EPYC).", "Our DFT code, r²SCAN+rVV10 single point, 2 runs (8 atoms): 12 s (200 k-points) and 14 s (75 k-points, spin-polarised) on 4 vCPUs (AMD EPYC).", "Our DFT code, r²SCAN+rVV10 relaxation (8 atoms, 5×5×5 k-mesh, 5 steps): 15 s on 4 vCPUs (AMD EPYC).", "Our DFT code, r²SCAN+rVV10 single point with band energies, 2 runs (8 atoms, 147 k-points): 11 s (bands at 3 k-points) and 21 s (bands at 70 k-points) on 4 vCPUs (AMD EPYC).", "Together these used 5.7 vCPU-minutes."]}}